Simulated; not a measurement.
{"formula": "CaAg4P2", "space_group": "Cmmm", "property": "relaxed structure and formation energy", "method": {"name": "r²SCAN", "program": "dft", "known_error": "On compounds other than oxides and halides in our tests, it missed measured formation enthalpies by 0.06 eV per atom and volumes by 1.6% on average. Its competing phases and elements may have used any of our builds. Put on one zero, their energies agreed within 0.13 meV per atom in nine of ten, but about one magnetic run in fifty ended in another state."}, "notes": ["A learned potential took the relaxation's first steps, and DFT finished it. No distortion of lower symmetry was looked for, except any that an order of spins or orbitals brings, so the crystal may be unstable against one.", "The hull is built from a list of measured and predicted phases of these elements, in the same method. Most of those were relaxed by a learned potential and then loosely by DFT, which in a few left the potential's cell as it was.", "In our tests the cohesive energies of 22 transition metals missed by 0.4 eV per atom on average, and a compound carries its elements' errors in proportion.", "The states at the Fermi level are averaged over about 0.1 eV.", "A label such as Ag1 counts that element's sites, in the structure's order.", "The formation energy is relative to fcc Ca, fcc Ag and black P (measured enthalpies usually start from red P or else from white P, which lies higher)."], "structure": {"cell": {"a": 4.126, "b": 15.135, "c": 4.118}, "sites": [["Ca", "2a", 0, 0, 0], ["Ag", "4i", 0, 0.3176, 0], ["Ag", "4j", 0, 0.1798, 0.5], ["P", "4j", 0, 0.4267, 0.5]], "relaxed_in": "r²SCAN", "before_relaxation": {"source": "a calculated one, made by putting other elements into a structure from the Materials Project or the Crystallography Open Database and relaxing it with the learned potential PET-OMat", "space_group": "Cmmm", "cell": {"a": 4.175, "b": 15.025, "c": 4.162}, "sites": [["Ca", "2a", 0, 0, 0], ["Ag", "4i", 0, 0.3187, 0], ["Ag", "4j", 0, 0.1781, 0.5], ["P", "4j", 0, 0.4258, 0.5]]}}, "values": {"formation_energy_eV_per_atom": -0.349, "energy_above_hull_meV_per_atom": 61, "cohesive_energy_eV_per_atom": 3.25, "band_gap_eV": 0.0, "states_at_fermi_level_per_eV_per_atom": 0.25, "unenhanced_sommerfeld_coefficient_mJ_per_K2_per_mol_of_atoms": 0.59, "density_g_per_cm3": 6.89, "volume_Å3_per_atom": 18.37, "magnetic_order": "none", "dimensions_of_bonding": 3, "is_polar": false, "nearest_neighbours_Å": {"P–P": 2.22, "Ag–P": 2.62, "Ca–P": 3.12}, "neighbours": {"Ca": "8 P at 3.12 Å", "Ag1": "2 P at 2.64 Å (103° apart) and 8 Ag (2 at 2.91, 4 at 2.92 and 2 at 2.93 Å)", "Ag2": "2 P at 2.62 Å (104° apart) and 8 Ag (4 at 2.92, 2 at 2.93 and 2 at 2.96 Å)", "P": "1 P at 2.22 Å, 4 Ag (2 at 2.62 and 2 at 2.64 Å) and 4 Ca at 3.12 Å"}, "shortest_distances_of_other_pairs_Å": {"Ca–Ag": 3.41}, "lowest_mixture_of_other_formulas": [{"formula": "Ag", "share_of_atoms": 0.571}, {"formula": "Ca5P8", "space_group": "C2/m", "share_of_atoms": 0.265, "formation_energy_eV_per_atom": -1.081, "structure_is_from": "the Materials Project"}, {"formula": "CaP3", "space_group": "P-1", "share_of_atoms": 0.163, "formation_energy_eV_per_atom": -0.753, "structure_is_from": "the Materials Project"}], "energy_above_that_mixture_meV_per_atom": 61}, "notes_on_the_results": {"notes": ["Through its 8 P, Ca shares faces with 4 Ca, and edges with 4 Ca. That count leaves out Ag.", "Another structure of this formula, one built by analogy with a form of CaCu₄P₂, in space group P4_2/mnm, lies 7 meV per atom above the crystal.", "No lower state came from starting with parallel spins.", "Its electrons could fill whole bands, but these overlap the next by at least 1.48 eV."]}, "run_times": {"relaxation_and_ground_state": ["The learned potential PET-MAD, first guess at the structure, which DFT may not use (7 atoms): 9 s on 4 vCPUs (AMD EPYC).", "r²SCAN single point, 5 runs (7 atoms): from 7 s to 36 s (both of those: 280 k-points, spin-polarised, light settings) on 4 vCPUs, summing to 70 s.", "r²SCAN relaxation (7 atoms, 320 k-points, 5 steps): 12 s on 4 vCPUs (Intel Xeon Platinum 8488C).", "r²SCAN relaxation (7 atoms, 672 k-points, 4 steps): 13 s on 16 vCPUs (Intel Xeon).", "r²SCAN single point with band energies (7 atoms, 384 k-points, bands at 286 k-points): 6 s on 16 vCPUs (AMD EPYC).", "Together these used 11 vCPU-minutes."]}}